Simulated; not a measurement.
{"material": "amorphous Hf₆₁Ti₁₇Nb₁₂Ta₁₀ oxide", "family": "amorphous high-κ oxides", "design": {"base": "Hf", "second": "Nb", "second_percent": 12, "third": "Ti", "third_percent": 17, "fourth": "Ta", "fourth_percent": 10, "nitrogen": 0}, "nominal_atomic_percent": {"Hf": 19.61, "Nb": 3.86, "O": 67.85, "Ta": 3.22, "Ti": 5.47}, "method": "One cell of this glass, which learned potentials quenched from the melt and DFT then relaxed. One cell's values scatter about the glass's. Springs kept the hot anions from pairing. So fast a quench leaves more disorder than a real glass has, and the composition may really crystallise or unmix. VASP then calculated the cells in r²SCAN+rVV10 at one k-point, without spin. A cell counts as relaxed if no force is over 0.15 eV/Å. A learned potential proposes how the ions follow a strain or a field, and directions in which it slides are pinned. That can leave one cell's modulus a fifth too high. The moduli are Voigt's averages, an upper bound. Neighbours are counted within 1.32 times the cation's usual distance to its three nearest anions, and their means are over the cations. The mean bond length averages each kind of bond's median. The formation energy is from the elements' crystals and molecules, whose runs had their own cutoff and k-meshes, with no correction. The electrons' responses are plain r²SCAN's. The spectrum is of independent electrons on a finer mesh, with the empty bands raised by HSE06's shift. Tauc's line is fitted where α is 30,000 to 200,000 per cm, and no gap is given where it ends well below the cells' lowest transitions. The index is at 633 nm, from ε∞ in a finite field, with that spectrum's dispersion.", "check_against_measurements": {"summary": "Against measurements on dense films and bulk glasses of oxides and oxynitrides, this method's mean error, and its root-mean-square error in a change, were: density 1% low and 5% (45 cases); Young's modulus 18% low and 21% (29 cases); index 1% high and 3% (34 cases); dielectric constant κ 3% low and 37% (76 cases); Tauc gap 13% low and 23% (31 cases, and 1 with no value). Over amorphous materials of all sorts, they were 1% high and 2% for 50 bond lengths, and 1% high and 13% for 53 coordination numbers. No formation energy or thermal conductivity was compared.", "properties": {"density": {"bar": "met", "least_change_taken_as_resolved": "12%"}, "Young's modulus": {"bar": "missed, with an error in a change of 21% (23% among films), against a bar of 11% and 64% for predicting no change", "least_change_taken_as_resolved": "26%"}, "refractive index": {"bar": "missed, with an error in a change of 4.1% among films, against a bar of 3.5% and 19% for predicting no change", "least_change_taken_as_resolved": "7%"}, "dielectric constant κ": {"bar": "missed, with an error in a change of 37% (45% among films), against a bar of 15% and 90% for predicting no change", "least_change_taken_as_resolved": "57%"}, "Tauc gap": {"bar": "missed, with an error in a change of 23%, against a bar of 9% and 39% for predicting no change", "least_change_taken_as_resolved": "26%"}, "mean bond length": {"bar": "missed, with an error in a change of 2.7% among films, against a bar of 2% and 22% for predicting no change", "least_change_taken_as_resolved": "4%"}, "mean coordination number": {"bar": "missed, with an error in a change of 13% (15% among films), against a bar of 10% and 69% for predicting no change", "least_change_taken_as_resolved": "17%"}}}, "atoms_in_the_cell": {"Hf": 19, "Nb": 5, "O": 68, "Ta": 3, "Ti": 5}, "density_g_per_cm3": 7.712, "youngs_modulus_gpa": 139.696, "mean_coordination": 6.25, "mean_bond_length_angstrom": 2.053, "formation_energy_ev_per_atom": -3.453, "bulk_modulus_gpa": 112.675, "shear_modulus_gpa": 54.005, "failures": [], "structure_from_the_learned_potential": {"cubic_cell_side_angstrom": 10.752, "positions_angstrom": {"Hf": [[1.474, 0.951, 3.074], [4.227, 0.357, 1.699], [9.042, 5.437, 6.546], [4.815, 1.063, 6.995], [1.591, 7.579, 5.986], [6.99, 9.573, 1.279], [5.059, 3.439, 9.921], [1.888, 7.716, 9.73], [8.472, 4.483, 10.297], [1.338, 4.409, 4.88], [2.567, 0.434, 9.719], [10.71, 3.641, 1.906], [7.515, 9.03, 6.807], [3.53, 3.475, 2.205], [7.475, 2.197, 1.994], [10.308, 0.115, 0.65], [9.135, 2.082, 5.896], [1.649, 8.458, 2.242], [10.749, 9.969, 8.028]], "Nb": [[4.536, 6.548, 0.247], [9.411, 10.317, 3.99], [3.813, 5.742, 7.968], [1.331, 4.361, 9.901], [1.416, 2.514, 7.405]], "O": [[5.738, 7.952, 0.438], [0.035, 5.027, 3.362], [3.935, 3.906, 8.108], [7.917, 3.858, 5.912], [10.358, 3.783, 10.584], [5.435, 2.559, 5.734], [5.334, 5.509, 9.458], [7.998, 2.226, 4.045], [0.615, 9.211, 6.313], [5.871, 3.071, 2.847], [0.393, 0.45, 9.662], [0.067, 1.221, 7.132], [5.067, 6.154, 6.667], [8.586, 1.134, 10.612], [5.823, 1.949, 8.801], [8.398, 6.401, 0.024], [2.879, 9.835, 3.115], [3.286, 4.861, 3.696], [1.881, 4.002, 1.071], [8.425, 7.281, 6.825], [4.965, 7.243, 3.439], [3.965, 7.587, 9.299], [7.466, 7.885, 2.426], [1.915, 2.563, 9.504], [8.291, 0.024, 2.51], [3.471, 1.637, 3.082], [5.422, 9.759, 2.716], [8.82, 4.85, 8.413], [3.52, 7.919, 5.306], [8.546, 10.702, 5.618], [2.724, 5.545, 5.978], [1.016, 4.353, 8.034], [4.328, 10.48, 8.572], [10.514, 3.567, 5.915], [3.799, 9.974, 0.131], [8.498, 6.118, 4.358], [4.487, 10.548, 5.444], [10.64, 0.966, 4.505], [0.506, 6.225, 10.387], [10.436, 8.159, 9.064], [6.872, 3.377, 10.733], [0.094, 6.155, 5.682], [6.034, 5.278, 4.459], [2.899, 7.368, 0.98], [6.174, 0.8, 1.276], [1.425, 2.992, 3.318], [4.066, 2.258, 0.491], [8.956, 9.243, 0.496], [6.13, 8.381, 8.024], [8.692, 3.839, 1.69], [2.098, 6.915, 7.845], [6.67, 10.078, 10.042], [6.565, 0.14, 7.285], [4.655, 4.866, 1.111], [1.899, 0.676, 1.085], [0.818, 8.893, 0.412], [10.406, 7.274, 1.963], [9.501, 8.515, 4.3], [6.474, 8.561, 5.027], [8.463, 2.031, 7.817], [8.722, 10.091, 8.264], [2.81, 1.238, 7.7], [0.239, 9.995, 2.636], [10.426, 1.68, 1.944], [2.867, 5.538, 9.9], [1.92, 9.507, 8.768], [1.308, 7.405, 3.906], [2.281, 2.873, 5.824]], "Ta": [[4.307, 6.07, 4.826], [7.561, 0.868, 8.938], [9.834, 7.577, 0.075]], "Ti": [[5.208, 9.126, 9.346], [6.535, 3.404, 4.656], [10.13, 6.775, 3.743], [4.64, 9.201, 4.331], [6.941, 7.125, 3.878]]}}, "structure_relaxed_by_dft": {"cubic_cell_side_angstrom": 10.723, "positions_angstrom": {"Hf": [[1.474, 0.944, 3.096], [4.197, 0.337, 1.688], [9.02, 5.431, 6.524], [4.781, 1.089, 6.979], [1.581, 7.563, 5.979], [6.967, 9.544, 1.265], [5.019, 3.439, 9.901], [1.896, 7.735, 9.708], [8.435, 4.452, 10.269], [1.351, 4.398, 4.862], [2.552, 0.452, 9.69], [10.688, 3.623, 1.898], [7.481, 9.023, 6.785], [3.532, 3.443, 2.216], [7.471, 2.161, 1.958], [10.283, 0.102, 0.668], [9.108, 2.074, 5.889], [1.645, 8.422, 2.233], [10.705, 9.961, 8.003]], "Nb": [[4.535, 6.518, 0.251], [9.385, 10.289, 3.982], [3.796, 5.729, 7.934], [1.328, 4.368, 9.883], [1.396, 2.527, 7.375]], "O": [[5.736, 7.929, 0.44], [0.031, 5.005, 3.354], [3.915, 3.884, 8.08], [7.911, 3.84, 5.882], [10.329, 3.784, 10.554], [5.422, 2.562, 5.7], [5.346, 5.492, 9.435], [7.98, 2.204, 4.017], [0.591, 9.192, 6.28], [5.85, 3.055, 2.817], [0.386, 0.446, 9.648], [0.052, 1.215, 7.122], [5.074, 6.13, 6.649], [8.547, 1.143, 10.631], [5.78, 1.953, 8.769], [8.378, 6.368, 0.033], [2.884, 9.786, 3.122], [3.28, 4.852, 3.688], [1.88, 3.988, 1.066], [8.412, 7.282, 6.798], [4.96, 7.235, 3.419], [3.96, 7.552, 9.278], [7.476, 7.863, 2.424], [1.884, 2.557, 9.462], [8.274, 0.02, 2.494], [3.473, 1.611, 3.093], [5.413, 9.725, 2.706], [8.807, 4.845, 8.391], [3.512, 7.898, 5.299], [8.522, 10.687, 5.614], [2.723, 5.54, 5.974], [1.045, 4.374, 8.0], [4.307, 10.461, 8.55], [10.513, 3.542, 5.926], [3.756, 9.917, 0.122], [8.484, 6.086, 4.353], [4.474, 10.526, 5.439], [10.608, 0.979, 4.504], [0.532, 6.22, 10.349], [10.413, 8.142, 9.028], [6.839, 3.333, 10.692], [0.099, 6.135, 5.675], [6.027, 5.262, 4.425], [2.887, 7.345, 0.979], [6.14, 0.787, 1.271], [1.446, 2.989, 3.305], [4.032, 2.225, 0.485], [8.923, 9.217, 0.486], [6.1, 8.354, 7.992], [8.667, 3.818, 1.675], [2.091, 6.904, 7.837], [6.637, 10.06, 10.013], [6.536, 0.156, 7.268], [4.647, 4.832, 1.104], [1.895, 0.669, 1.104], [0.809, 8.89, 0.412], [10.396, 7.258, 1.946], [9.454, 8.485, 4.288], [6.452, 8.551, 5.011], [8.445, 2.048, 7.821], [8.679, 10.072, 8.255], [2.79, 1.238, 7.676], [0.245, 9.961, 2.652], [10.41, 1.666, 1.954], [2.899, 5.494, 9.885], [1.91, 9.496, 8.72], [1.301, 7.38, 3.905], [2.299, 2.865, 5.805]], "Ta": [[4.306, 6.06, 4.815], [7.518, 0.884, 8.926], [9.807, 7.56, 0.059]], "Ti": [[5.184, 9.105, 9.314], [6.524, 3.387, 4.614], [10.101, 6.751, 3.723], [4.612, 9.187, 4.312], [6.935, 7.114, 3.874]]}}, "run_times": ["melt and quench on the learned potential PET-MAD-S 1.6 (with VASP's single points, to correct its pressure), 6 runs (99 to 103 atoms): 6,605 to 9,745 s each on 4 vCPUs (AMD EPYC).", "r²SCAN+rVV10 relaxation in VASP, 6 runs (99 to 103 atoms): 577 to 2,029 s each on 16 vCPUs (AMD EPYC).", "r²SCAN response to a field in VASP, 4 runs (99 to 103 atoms): 1,761 to 3,151 s each on 16 vCPUs (AMD EPYC, Intel Xeon).", "r²SCAN+rVV10 force constants in VASP, 4 runs (99 to 103 atoms): 647 to 3,408 s each on 16 vCPUs (AMD EPYC, Intel Xeon).", "r²SCAN+rVV10 elastic constants in VASP, 6 runs (99 to 103 atoms): 1,061 to 3,036 s each on 16 vCPUs (AMD EPYC).", "HSE06 levels in VASP, 4 runs (99 to 103 atoms): 232 to 411 s each on 16 vCPUs (AMD EPYC).", "r²SCAN optical spectrum in VASP, 4 runs (99 to 103 atoms): 620 to 3,071 s each on 16 vCPUs (AMD EPYC)."]}